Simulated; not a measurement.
{"formula": "Rb3NpF6", "space_group": "P2_1/c", "property": "magnetic ground state among collinear orders", "method": {"name": "r²SCAN", "program": "dft", "known_error": "On compounds of Ce, Yb and the actinides in our tests, it told rightly whether a magnet has a net moment or is an antiferromagnet in 29 of 41, and gave moments to 30 of 43 that have no magnetic order."}, "notes": ["The moments are spins alone, and a site's is that within a sphere whose radius is about 0.4 of its atom's shortest bond.", "The values with spin–orbit coupling rest on a further run, with no atom moved and the spins started along c. All the others leave it out. A small change in an actinide's spin doesn't show that the coupling matters little.", "A partly filled 5f shell has several states in r²SCAN, and a calculation can end in one that is up to 0.1 eV per atom above the lowest, with another gap and another ranking of the magnetic orders.", "The moments on neptunium are the spins alone, without the orbital moment, which opposes the spin and is usually as large or larger. The real moments on neptunium, and their order, may be quite different, or they may vanish.", "r²SCAN puts the filled 5f levels of neptunium too high and the empty ones too low, so the real gap may be much wider than r²SCAN's, as it was by 1.5 to 2 eV in our tests of three dioxides.", "With spin–orbit coupling a gap in r²SCAN is usually too narrow, so it needn't be nearer the real one than the gap without."], "caution": "Some of these results are doubtful; see the notes after them.", "structure": {"cell": {"a": 6.681, "b": 6.949, "c": 11.389, "beta": 123.44}, "sites": [["Rb", "2a", 0, 0, 0], ["Rb", "4e", 0.2166, 0.0546, 0.7417], ["Np", "2d", 0.5, 0, 0.5], ["F", "4e", 0.1702, 0.1809, 0.4456], ["F", "4e", 0.2403, 0.7387, 0.4177], ["F", "4e", 0.397, 0.0652, 0.2738]], "relaxed_in": "r²SCAN", "starting_structure": "a calculated one from the Alexandria database"}, "values": {"magnetic_order": "ferromagnetic", "kind_of_order_is_decided_in_this_method": false, "net_moment_μB_per_formula_unit": 4.0, "magnetisation_T": 0.21, "site_moments_μB": {"Np": 3.42}, "with_spin_orbit": {"sizes_of_spin_moments_μB": {"Np": 3.3}, "net_spin_moment_μB_per_formula_unit": 3.88}, "without_it_on_the_same_k_points": {"sizes_of_spin_moments_μB": {"Np": 3.42}, "net_spin_moment_μB_per_formula_unit": 4.0}, "list_of_orders": [{"order": "parallel spins", "energy_meV_per_magnetic_atom": 0}, {"order": "spins opposed in 1/3 of the Np–Np pairs at 6.67 Å, half at 6.87 Å and all at 6.95 Å", "energy_meV_per_magnetic_atom": 0.0}, {"order": "spins opposed in 2/3 of the Np–Np pairs at 6.67 Å, half at 6.87 Å and none at 6.95 Å", "energy_meV_per_magnetic_atom": 0.0}, {"order": "spins opposed in 2/3 of the Np–Np pairs at 6.67 Å, half at 6.87 Å and all at 6.95 Å", "energy_meV_per_magnetic_atom": 0.0}, {"order": "spins opposed in all of the Np–Np pairs at 6.67 Å, none at 6.87 Å and none at 6.95 Å", "energy_meV_per_magnetic_atom": 0.2}]}, "ground_state": {"method": "r²SCAN", "program": "dft", "energy_above_hull_meV_per_atom": 47}, "notes_on_the_results": {"notes": ["By their coarse meshes of k-points, the list's energies can be several meV off.", "The lowest orders that were compared lie within 1 meV per magnetic atom of each other, so in this method the crystal would order only below about 10 K, if at all, unless other pairs of spins couple more strongly.", "The magnetic order is undecided, since the lowest states are too close to rank with confidence. One of them has opposed spins and no net moment, and the values are for another.", "This is the lowest state found from eight collinear starts. The list's distances and energies, per Np, are from rougher runs with fewer k-points, on the structure relaxed from parallel spins. The gap depends on the order: in r²SCAN and on the same k-points, another state, with opposed spins and no net moment, has a gap that is 0.05 eV wider. The list leaves out further states, from +0.2 up."]}}